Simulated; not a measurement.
{"formula": "Sc2HfAl", "space_group": "P4/mmm", "property": "a calculation that gave no result", "of": {"calculation": "a search for hops corrected by DFT", "settings": {"ion": "Sc", "by": "interstitial", "directions": 1}}, "method": {"name": "a search for hops corrected by DFT, for the crystal as relaxed in r²SCAN", "program": "UPET 0.3.1, and the DFT code"}, "caution": "The crystal's structure or ground state is in some doubt; see the notes after the results.", "structure": {"cell": {"a": 4.36, "c": 4.451}, "sites": [["Sc", "2e", 0, 0.5, 0.5], ["Hf", "1a", 0, 0, 0], ["Al", "1c", 0.5, 0.5, 0]], "relaxed_in": "r²SCAN", "starting_structure": "a calculated one from the Alexandria database"}, "ground_state": {"method": "r²SCAN", "program": "dft", "energy_above_hull_meV_per_atom": 86, "magnetic_order": "ferromagnetic", "kind_of_order_is_decided_in_this_method": false}, "notes_on_the_results": {"notes": ["No barrier is given for interstitial Sc, since one candidate hop's saddle wasn't reached or wasn't sought, and the learned potential's rough energy halfway along it, 0.09 eV in this supercell, leaves open that this hop gives a lower path, once 0.24 eV is allowed for that energy's error. The search ran in the learned potential PET-OMat, in a supercell of 64 atoms that repeats every 12.3 Å, with the crystal's lattice held. The interstitial is neutral, since the crystal is a metal. As the potential relaxes it in this supercell, without DFT, the interstitial can rest in several forms. Form A is at (0.50, 0.50, 0.50), with 4 Sc at 2.61 Å and 2 Al at 2.66 Å. Form B, which is 0.12 eV higher, is at (0.00, 0.50, 0.00), with 2 Al at 2.63 Å, 2 Sc at 2.62 to 2.68 Å and 2 Hf at 2.64 Å. Form C, which is 0.20 eV higher, is a pair of Sc atoms 2.51 Å apart that share one Sc site. In r²SCAN, form A is the lowest, and form B is 0.23 eV higher. Energies are counted from the interstitial's lowest form, and the potential's values, in the same supercell, are in brackets. Those values, all of the potential's other figures below and the lengths of the hops come from structures that the potential relaxed and DFT didn't. The interstitial's hop calculated in r²SCAN is one from form B to form B, in which 2 atoms move together, by 2.28 and 2.17 Å, with its saddle at 0.63 eV (0.26). The potential's own energies, on structures that it relaxed and DFT didn't, give 0.26 eV in this supercell. Taken as they stand, DFT's give a path along c at 0.63 eV. That figure fails a check, so it may be far off, and doesn't count as a value. For such a defect a potential can be much farther from DFT than for a simple ion in a salt. In the supercell the potential has 0.26 eV for the saddle that limits its own easiest path, and on the same structures, with no atom moved, a second potential, MACE-MPA-0, has −0.57 eV.", "The remaining notes are on the crystal's structure and ground state.", "The magnetic order is undecided, since the lowest states are too close to rank with confidence. DFT often gives a metal weak moments that the real one lacks, so this one's may not be real."]}, "run_times": {"this_calculation": ["The learned potential PET-OMat, relaxations and nudged elastic bands for an interstitial's hops, then single points of the smaller cell in MACE-MPA-0 (65 atoms, at least 6 paths, minima and saddles relaxed again with 321 atoms): 5.1 min on 16 vCPUs (Intel Xeon).", "The learned potential PET-OMat, finite-difference Hessian to precondition DFT's steps, 3 runs (65 atoms): 26 to 30 s each on 4 vCPUs (Intel Xeon), summing to 84 s.", "r²SCAN single point, 6 runs (65 atoms, 75 k-points, spin-polarised): 77 s to 78 min each on 16 vCPUs, summing to 2.7 h.", "Together these used 44 vCPU-hours."]}}